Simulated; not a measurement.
{"formula": "KZrS2", "space_group": "R-3m", "property": "optical response and colour of a metal", "method": {"name": "r²SCAN", "program": "dft", "known_error": "In our tests on 21 metals, its reflectance near 633 nm missed the measured one by 4 percentage points in the median, but by 19 to 28 in copper, TiN and AuAl₂, and in an earlier test by 38 in VN."}, "notes": ["The spectrum is that of independent particles, without local fields or spin–orbit coupling. The free electrons' damping isn't calculated, but taken as 0.1 eV. The transitions between bands are smeared by 0.1 eV, and their lifetimes, which would smooth peaks and dips, are left out.", "A reflectance is a flat surface's at normal incidence, and the colour is that of its mirror reflection in daylight. They and ε are means over polarisations. The film is free-standing and has that mean ε, and the sunlight is AM1.5G. The sphere is far smaller than the wavelength, and a value for a range is a mean over photon energy. The dip is the lowest clear local minimum from 390 to 750 nm, and its place is only rough.", "The lowest plasmon is taken as the first energy at which ε₁ rises through zero with an ε₂ under 2, or under 5 if that zero is sharp. The strongest peak of energy loss can lie far higher."], "structure": {"cell": {"a": 3.743, "c": 22.251}, "sites": [["K", "3a", 0, 0, 0], ["Zr", "3b", 0, 0, 0.5], ["S", "6c", 0, 0, 0.2339]], "relaxed_in": "r²SCAN", "starting_structure": "a calculated one from the Materials Project"}, "values": {"unscreened_plasma_energy_of_free_electrons_eV": 3.65, "least_unscreened_plasma_energy_over_polarisations_eV": 1.06, "polarisation_of_plasmon_and_onset": "across c", "lowest_plasmon_eV": 1.74, "interband_onset_eV": 2.65, "width_of_clear_window_above_plasmon_eV": 0.9, "reflectance_percent": {"450 nm": 25, "550 nm": 13, "633 nm": 9, "650 nm": 8}, "permittivity_at_633_nm": {"ε1": 3.3, "ε2": 0.51}, "dip_in_reflectance": {"wavelength_nm": 660, "reflectance_percent": 8}, "interband_ε2": {"0.5 eV": 0.01, "0.75 eV": 0.14, "1 eV": 0.36, "1.25 eV": 0.44, "1.5 eV": 0.39, "2 eV": 0.35, "3 eV": 4.6, "5 eV": 3.2}, "colour_CIELAB": {"L*": 43, "a*": 3, "b*": -22, "C*": 22}, "sunlight_absorbed_by_an_opaque_piece_percent": 63, "daylight_through_a_10_nm_film_percent": 89, "width_of_hyperbolic_range_eV": 1.18, "absorption_of_a_small_sphere_in_water_um2_per_um3": {"400 to 700 nm": 5.5, "700 to 1350 nm": 23}, "mean_interband_ε2_from_800_to_2500_nm": 0.29}, "ground_state": {"method": "r²SCAN", "program": "dft", "energy_above_hull_meV_per_atom": 2, "magnetic_order": "none"}, "notes_on_the_results": {"notes": ["The free electrons' plasma energy is 3.65 eV (4.4 across c and 1.1 along c). The plasmon is given for light polarised across c, where the crystal conducts best. With the transitions between bands, the lowest plasmon lies at 1.74 eV, where that polarisation's ε₁ rises through zero and ε₂, with the free electrons' part, is 0.80. By axis, the lowest plasmons are: 1.74 eV across c and 0.41 eV along c.", "Up to 8 eV, the mean ε₂ of the transitions between bands has local peaks of 0.44 at 1.3 eV, 5.5 at 3.2 eV, 9.2 at 5.8 eV and 8.7 at 6.7 eV. For light polarised across c, the ε₂ of the transitions between bands first reaches 1 at 2.65 eV. It stays under 1 from the plasmon up to 2.65 eV, which is a clear window of 0.90 eV.", "At 633 nm, by axis, ε is 1.6 + 0.71i across c and 6.7 + 0.09i along c. Depending on the polarisation, it reflects 3% across c and 20% along c, a contrast of 17 points.", "Between 0.5 and 5 eV, a small sphere of it in water absorbs with its most prominent peak at 1.42 eV, where its cross-section for each volume is 83 μm² per μm³ and ε is −3.4 + 1.2i for the polarisation that absorbs most. The sphere's plasmon needs ε₁ near −3.5 and a small ε₂.", "From 0.46 eV to 1.64 eV the crystal is hyperbolic: ε₁ is negative for one polarisation and positive for another, and in both larger in size than ε₂. The loss matters least at 0.81 eV, where ε is −23 + 3.8i across c and 4.8 + 0.32i along c. Its lower end is set by the positive ε₁, and just beyond it ε is 1.0 + 1.2i along c. Its upper end is set by the negative ε₁, and just beyond it ε is −0.84 + 0.89i across c."]}, "run_times": {"this_property": ["r²SCAN single point with independent-particle optics (4 atoms, 722 k-points, 31 empty bands): 6.4 min on 4 vCPUs (AMD EPYC)."]}}